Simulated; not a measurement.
{"formula": "ScCu4Zn8", "space_group": "I4/mmm", "property": "plasma frequency and Fermi velocity", "method": {"name": "r²SCAN", "program": "The DFT code and BoltzTraP2 26.3.1", "known_error": "In our tests on 28 metals, its plasma frequencies missed the measured ones by 13% in the median and were mostly too high, most of all in the magnets Fe and FeSn, at 1.7 and 2.6 times the measured."}, "notes": ["BoltzTraP2 interpolated the bands from 1881 irreducible k-points. The sums over the Fermi surface are at 300 K, without spin–orbit coupling. The plasma frequency is Drude's, unscreened. All electrons are taken to have one mean free path λ, which isn't calculated. Correlations that make electrons heavier are left out."], "structure": {"cell": {"a": 8.563, "c": 4.895}, "sites": [["Sc", "2a", 0, 0, 0], ["Cu", "8f", 0.25, 0.25, 0.25], ["Zn", "8i", 0.3454, 0, 0], ["Zn", "8j", 0.2852, 0.5, 0]], "relaxed_in": "r²SCAN", "starting_structure": "a calculated one from the Alexandria database"}, "values": {"plasma_frequency_eV": 4.76, "rms_fermi_velocity_1e5_m_per_s": 5.45, "resistivity_times_mean_free_path_1e-16_ohm_m2": 12.7, "lowest_plasma_frequency_eV": 4.7, "highest_plasma_frequency_eV": 4.9, "resistivity_times_mean_free_path_along_best_axis_1e-16_ohm_m2": 12.1, "resistivity_times_mean_free_path_along_worst_axis_1e-16_ohm_m2": 13.0}, "ground_state": {"method": "r²SCAN", "program": "dft", "energy_above_hull_meV_per_atom": 0, "magnetic_order": "none"}, "notes_on_the_results": {"notes": ["The plasma frequency is 4.70 eV in the ab plane and 4.90 along c, with a root mean square of 4.76. On their own k-mesh, these sums have 0.40 states per eV and atom at the Fermi level.", "The resistivity times λ is 13.0 × 10⁻¹⁶ Ω m² in the ab plane and 12.1 along c, with a harmonic mean of 12.7."]}, "run_times": {"this_property": ["r²SCAN single point with band energies (13 atoms, 256 k-points, bands at 51 k-points): 19 s on 4 vCPUs (AMD EPYC).", "r²SCAN single point with band energies, 9 runs (13 atoms, 256 k-points): from 9 s (bands at 120 k-points) to 31 s (bands at 320 k-points) on 16 vCPUs (AMD EPYC), summing to 3.3 min.", "BoltzTraP2, band interpolation and Boltzmann transport, 5 runs (13 atoms, 8 bands): from 5 s (120 irreducible k-points) to 31 s (1,881 irreducible k-points) on 4 vCPUs (AMD EPYC), summing to 69 s.", "Together these used 59 vCPU-minutes."]}}